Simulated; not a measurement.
{"formula": "Bi4As3Se", "space_group": "Pm", "property": "Bader charges", "method": {"name": "r²SCAN+rVV10, with Bader's analysis of the density", "program": "our DFT code", "known_error": "In our tests on over 100 crystals, our DFT code's and VASP's mean charges of an element differed by 0.01 e in the median, and by about 0.3 e at most, in perchlorates, where our DFT code's match a calculation with all the electrons."}, "notes": ["Sites are numbered by element in the order of the structure's list, and are given only where an element's atoms differ by 0.05 e or more.", "A Bader charge is not an oxidation state: in a salt it's usually smaller, and in an alloy it also counts how the atoms share the space.", "Our own script averages the atoms' charges, and gives any maximum of the density on a bond between two like atoms of a non-metal or metalloid to those atoms.", "Electrons between the atoms, as in an electride, count as an atom's unless the density has a maximum there.", "The values leave out spin–orbit coupling."], "structure": {"cell": {"a": 7.433, "b": 4.116, "c": 7.583, "beta": 107.42}, "sites": [["Bi", "1a", 0, 0, 0], ["Bi", "1a", 0.4833, 0, 0.4837], ["Bi", "1b", 0.0049, 0.5, 0.5122], ["Bi", "1b", 0.4978, 0.5, 0.0174], ["As", "1a", 0.2074, 0, 0.7438], ["As", "1a", 0.7057, 0, 0.2431], ["As", "1b", 0.2114, 0.5, 0.2457], ["Se", "1b", 0.7021, 0.5, 0.7435]], "relaxed_in": "r²SCAN+rVV10", "starting_structure": "a calculated one from the Alexandria database"}, "values": {"mean_charges_e": {"Bi": 0.67, "As": -0.65, "Se": -0.74}, "charges_of_unlike_sites_e": {"Bi1": 0.65, "Bi2": 0.73, "Bi3": 0.63, "Bi4": 0.69, "As1": -0.63, "As2": -0.63, "As3": -0.69}, "mean_basin_volumes_Å3": {"Bi": 27.4, "As": 27.5, "Se": 29.3}}, "ground_state": {"method": "r²SCAN+rVV10", "program": "our DFT code", "energy_above_hull_meV_per_atom": 58, "magnetic_order": "none"}, "run_times": {"this_property": ["Our DFT code, r²SCAN+rVV10 single point with Bader charges (8 atoms, 384 k-points): 13 s on 16 vCPUs (AMD EPYC)."]}}